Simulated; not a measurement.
{"material": "MnAlGe on AlGaN₂(0001)", "family": "contacts to nitride semiconductors", "design": {"semiconductor": "AlGaN2", "face": "(0001)", "contact": "MnAlGe"}, "method": "Our DFT code. The contact is strained by up to 7% to fit the semiconductor's face, in up to eight orientations. For each, the learned potential PET-MAD searches where the two crystals end and how their outer atoms lie. Cells are ranked by its interface energy plus its energy for straining 1 nm of the contact. The lowest four, of those within 0.4 J/m² of the lowest, are relaxed in r²SCAN with PAW at 480 eV. Each alternates semiconductor and contact, with no vacuum and two interfaces, which are searched separately. Unless the face is polar, its barrier is the mean of the two. The electrostatic potential in the semiconductor's middle places the bulk's HSE06 band edges against r²SCAN's Fermi level, and the result is the mean over the cells. A cell's k-mesh is shifted to leave out the zone's centre and its other high-symmetry points, so that r²SCAN's narrow gap holds the Fermi level back less. VASP supplied the edges' small steps from the k-mesh to the true extrema, and the valence edge's rise by spin–orbit coupling.", "check_against_measurements": {"summary": "This method failed its comparison with measurements on such contacts. Against published electron barriers of 13 contacts on GaN and AlN, it was 1.16 eV off (root mean square), though studies of n-type and p-type layers differ by more than that among themselves. Within one study, the difference between two contacts was 1.00 eV off, which is worse than the 0.42 eV of predicting none. AlGaN₂, BN, most compounds and interface energies are unchecked. That comparison came before the search was made to favour stoichiometric faces, and a rerun of most of its cases was still worse than predicting none. The calculated gaps of GaN and AlN are 3.15 and 5.61 eV, against a measured 3.43 (Liu et al., MRS Proceedings) and 6.02 (Physical Review B 82, 075208, 2010). So these values are this method's, and aren't known to be a real contact's.", "properties": {}}, "no_result": "2 of its 2 cells gave no result, as their electrons didn't reach self-consistency, their distances or energies were impossible, or their runs were lost.", "run_times": ["structure search with the learned potential PET-MAD, 2 runs (104 to 132 atoms): 578 to 1,094 s each on 16 vCPUs (AMD EPYC)."]}